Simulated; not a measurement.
{"formula": "KTbGeS4", "space_group": "P2_1", "property": "electric field gradients and quadrupole couplings", "method": {"name": "r²SCAN+rVV10", "program": "our DFT code", "known_error": "In our tests on 74 crystals, 83 quadrupole couplings of various elements lay typically 10% from the measured ones, and within 25% four times in five, though small ones can be far off."}, "notes": ["The gradients are for atoms at rest. Vzz is the tensor's principal value of largest size. A coupling is the size of eQVzz/h, for the isotope's tabulated quadrupole moment Q (Stone, IAEA, INDC(NDS)-0833, 2021). A site's number counts its element's sites in the structure's order.", "Any hyperfine field from the 4f moments of Tb is left out.", "The remaining notes are on the crystal's structure and ground state.", "Tb is calculated as trivalent, with its 4f electrons held in the core, so their moment and levels are left out. Its PAW file is pslibrary's, regenerated with an added f projector that was set by agreement with VASP.", "The gap in r²SCAN+rVV10 is usually too narrow, but the 4f levels that are left out, above all Pr's and Tb's, can really lie inside a wide gap, and make the real one narrower still."], "structure": {"cell": {"a": 6.466, "b": 6.64, "c": 8.518, "beta": 107.81}, "sites": [["K", "2a", 0.2389, 0, 0.4374], ["Tb", "2a", 0.2707, 0.0145, 0.9478], ["Ge", "2a", 0.2782, 0.4805, 0.1781], ["S", "2a", 0.0682, 0.4172, 0.9247], ["S", "2a", 0.0769, 0.478, 0.3415], ["S", "2a", 0.4714, 0.7413, 0.7767], ["S", "2a", 0.4854, 0.7517, 0.2067]], "relaxed_in": "r²SCAN+rVV10", "starting_structure": "a measured one from the Crystallography Open Database"}, "values": {"sites": {"K": {"Vzz_1e21_V_per_m2": 0.87, "asymmetry": 0.27, "Vzz_axis": "at 53° to its shortest bond (to S)", "isotope": "39K", "quadrupole_coupling_size_MHz": 1.28, "highest_NQR_line_MHz": 0.646}, "Tb": {"Vzz_1e21_V_per_m2": null}, "Ge": {"Vzz_1e21_V_per_m2": -2.92, "asymmetry": 0.78, "isotope": "73Ge", "quadrupole_coupling_size_MHz": 13.8, "highest_NQR_line_MHz": 2.18}, "S1": {"Vzz_1e21_V_per_m2": 12.3, "asymmetry": 0.3, "isotope": "33S", "quadrupole_coupling_size_MHz": 20.6, "highest_NQR_line_MHz": 10.4}, "S2": {"Vzz_1e21_V_per_m2": 14.7, "asymmetry": 0.21, "isotope": "33S", "quadrupole_coupling_size_MHz": 24.6, "highest_NQR_line_MHz": 12.4}, "S3": {"Vzz_1e21_V_per_m2": 12.0, "asymmetry": 0.11, "isotope": "33S", "quadrupole_coupling_size_MHz": 20.1, "highest_NQR_line_MHz": 10.1}, "S4": {"Vzz_1e21_V_per_m2": 12.8, "asymmetry": 0.08, "isotope": "33S", "quadrupole_coupling_size_MHz": 21.6, "highest_NQR_line_MHz": 10.8}}}, "ground_state": {"method": "r²SCAN+rVV10", "program": "our DFT code", "energy_above_hull_meV_per_atom": 0, "magnetic_order_without_4f_moments": "none"}, "notes_on_the_results": {"notes": ["In 10²¹ V/m², Vzz comes out as −7.7 (asymmetry 0.71) at Tb. That isn't given as a value, since the 4f electrons are frozen as a round shell, which leaves out their own gradient."]}, "run_times": {"this_property": ["Our DFT code, r²SCAN+rVV10 single point with electric field gradients (14 atoms, 120 k-points): 16 s on 16 vCPUs (AMD EPYC)."]}}